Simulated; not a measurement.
{"formula": "La4BiTeS2", "space_group": "Imma", "property": "relaxed structure and formation energy", "method": {"name": "r²SCAN+rVV10", "program": "dft"}, "notes": ["A learned potential took the relaxation's first steps, and DFT finished it. No distortion of lower symmetry was looked for, except any that an order of spins or orbitals brings, so the crystal may be unstable against one.", "The values with spin–orbit coupling rest on a further run, with no atom moved. All the others leave it out.", "The hull is built from a list of measured and predicted phases of these elements, in the same method. Most of those were relaxed by a learned potential and then loosely by DFT, which in a few left the potential's cell as it was.", "Without spin–orbit coupling, which lowers free atoms of Tl, Pb, Bi and Po, the cohesive energy is too high.", "The states at the Fermi level are averaged over about 0.1 eV.", "A label such as La1 counts that element's sites, in the structure's order.", "The formation energy is relative to double hcp La, rhombohedral Bi, trigonal Te and orthorhombic S₈.", "Our list of phases has no other structure of this formula, so none was compared."], "structure": {"cell": {"a": 8.736, "b": 8.817, "c": 12.419}, "sites": [["La", "8h", 0, 0.0231, 0.7395], ["La", "8i", 0.229, 0.25, 0.5116], ["Bi", "4a", 0, 0, 0], ["Te", "4c", 0.25, 0.25, 0.25], ["S", "4b", 0, 0, 0.5], ["S", "4d", 0.25, 0.25, 0.75]], "relaxed_in": "r²SCAN+rVV10", "before_relaxation": {"source": "a calculated one from the Alexandria database", "space_group": "Imma", "cell": {"a": 8.771, "b": 8.843, "c": 12.453}, "sites": [["La", "8h", 0, 0.0232, 0.739], ["La", "8i", 0.2277, 0.25, 0.5116], ["Bi", "4a", 0, 0, 0], ["Te", "4c", 0.25, 0.25, 0.25], ["S", "4b", 0, 0, 0.5], ["S", "4d", 0.25, 0.25, 0.75]]}}, "values": {"formation_energy_eV_per_atom": -1.987, "energy_above_hull_meV_per_atom": 45, "cohesive_energy_eV_per_atom": 5.5, "band_gap_eV": 0.0, "states_at_fermi_level_per_eV_per_atom": 0.5, "unenhanced_sommerfeld_coefficient_mJ_per_K2_per_mol_of_atoms": 1.19, "density_g_per_cm3": 6.64, "volume_Å3_per_atom": 29.89, "magnetic_order": "none", "formation_energy_with_spin_orbit_eV_per_atom": -1.983, "band_gap_with_spin_orbit_eV": 0.0, "states_at_fermi_level_with_spin_orbit_per_eV_per_atom": 0.51, "dimensions_of_bonding": 3, "is_polar": false, "nearest_neighbours_Å": {"La–S": 2.96, "La–Bi": 3.24, "La–Te": 3.25}, "neighbours": {"La1": "3 S (2 at 2.96 and 1 at 2.98 Å), 1 Bi at 3.24 Å, 2 Te at 3.25 Å and 3 La at 4.00 Å", "La2": "3 S (1 at 2.97 and 2 at 2.98 Å), 2 Bi at 3.24 Å, 1 Te at 3.25 Å and 3 La at 4.00 Å", "Bi": "6 La at 3.24 Å [octahedron, angles 85 to 95°]", "Te": "6 La at 3.25 Å", "S1": "6 La at 2.98 Å", "S2": "6 La (4 at 2.96 and 2 at 2.97 Å)"}, "lowest_mixture_of_other_formulas": [{"formula": "LaS", "space_group": "Fm-3m", "share_of_atoms": 0.5, "formation_energy_eV_per_atom": -2.466, "structure_is_from": "the Materials Project"}, {"formula": "La2BiTe", "space_group": "I4_1/amd", "share_of_atoms": 0.5, "formation_energy_eV_per_atom": -1.598, "structure_is_from": "Alexandria"}], "energy_above_that_mixture_meV_per_atom": 45}, "notes_on_the_results": {"notes": ["Through its 2 Te and 3 S, La1 shares edges with 8 La, and corners with 9 La (La–S/Te–La 94 to 180°). Through its 1 Te and 3 S, La2 shares edges with 5 La, and corners with 10 La (La–S/Te–La 94 to 180°). That count leaves out Bi.", "No lower state came from starting with parallel or opposed spins."], "on_the_method": {"known_error": "On compounds with a large volume per atom in our tests, it missed measured formation enthalpies by 0.06 eV per atom and volumes by 1.7% on average. Its competing phases and elements may have used any of our builds. Put on one zero, their energies agreed within 0.13 meV per atom in nine of ten, but about one magnetic run in fifty ended in another state."}}, "run_times": {"relaxation_and_ground_state": ["The learned potential PET-MAD, first guess at the structure, which DFT may not use (16 atoms): 13 s on 4 vCPUs (Intel Xeon).", "r²SCAN+rVV10 single point, 2 runs (16 atoms): 20 s (72 k-points, light settings) and 34 s (3×3×3 k-mesh, spin-polarised) on 4 vCPUs (AMD EPYC).", "r²SCAN+rVV10 single point, 9 runs: from 12 s to 23 s (both of those: 16 atoms, 72 k-points, spin-polarised, light settings) on 16 vCPUs (AMD EPYC), summing to 2.4 min.", "r²SCAN+rVV10 relaxation, 2 runs (16 atoms, 4 steps): 15 s (72 k-points) and 27 s (192 k-points) on 16 vCPUs (AMD EPYC).", "r²SCAN+rVV10 single point with band energies (16 atoms, 5×5×5 k-mesh, bands at 98 k-points): 34 s on 16 vCPUs (AMD EPYC).", "r²SCAN+rVV10 single point with density of states (16 atoms, 48 k-points, 384-point k-mesh for the density of states): 22 s on 16 vCPUs (AMD EPYC).", "r²SCAN+rVV10+SOC single point with density of states (16 atoms, 48 k-points, 384-point k-mesh for the density of states): 66 s on 16 vCPUs (AMD EPYC).", "Together these used 86 vCPU-minutes."]}}